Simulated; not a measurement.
{"formula": "La4Ir3Cu", "space_group": "Pmm2", "property": "relaxed structure and formation energy", "method": {"name": "r²SCAN", "program": "our DFT code", "known_error": "On alloys and other crystals with few anions or none in our tests, it missed measured formation enthalpies by 0.05 eV per atom and volumes by 1.5% on average. Its competing phases and elements may have used any of our builds. Put on one zero, their energies agreed within 0.13 meV per atom in nine of ten, but about one magnetic run in fifty ended in another state."}, "notes": ["A learned potential took the relaxation's first steps, and DFT finished it. No distortion of lower symmetry was looked for, except any that an order of spins or orbitals brings, so the crystal may be unstable against one.", "The values with spin–orbit coupling rest on a further run, with no atom moved. All the others leave it out. In our tests on six compounds, our DFT code and VASP differed by 0.01 eV per atom on average in the coupling's effect on the formation energy.", "The hull is built from a list of measured and predicted phases of these elements, in the same method. Most of those were relaxed by a learned potential and then loosely by DFT, which in a few left the potential's cell as it was.", "In our tests the cohesive energies of 22 transition metals missed by 0.4 eV per atom on average, and a compound carries its elements' errors in proportion.", "The states at the Fermi level are averaged over about 0.1 eV.", "A label such as La1 counts that element's sites, in the structure's order.", "The formation energy is relative to double hcp La, fcc Ir and fcc Cu.", "Our list of phases has no other structure of this formula, so none was compared."], "structure": {"cell": {"a": 4.019, "b": 4.373, "c": 11.022}, "sites": [["La", "1a", 0, 0, 0], ["La", "1b", 0, 0.5, 0.2837], ["La", "1c", 0.5, 0, 0.5], ["La", "1d", 0.5, 0.5, 0.7675], ["Ir", "1a", 0, 0, 0.7351], ["Ir", "1b", 0, 0.5, 0.5469], ["Ir", "1c", 0.5, 0, 0.2081], ["Cu", "1d", 0.5, 0.5, 0.0718]], "relaxed_in": "r²SCAN", "before_relaxation": {"source": "a calculated one from the Alexandria database", "space_group": "Pmm2", "cell": {"a": 4.021, "b": 4.432, "c": 10.988}, "sites": [["La", "1a", 0, 0, 0], ["La", "1b", 0, 0.5, 0.2831], ["La", "1c", 0.5, 0, 0.4999], ["La", "1d", 0.5, 0.5, 0.7665], ["Ir", "1a", 0, 0, 0.7352], ["Ir", "1b", 0, 0.5, 0.5461], ["Ir", "1c", 0.5, 0, 0.209], ["Cu", "1d", 0.5, 0.5, 0.0691]]}}, "values": {"formation_energy_eV_per_atom": -0.65, "energy_above_hull_meV_per_atom": 23, "cohesive_energy_eV_per_atom": 5.77, "band_gap_eV": 0.0, "states_at_fermi_level_per_eV_per_atom": 0.58, "unenhanced_sommerfeld_coefficient_mJ_per_K2_per_mol_of_atoms": 1.38, "density_g_per_cm3": 10.25, "volume_Å3_per_atom": 24.22, "magnetic_order": "none", "formation_energy_with_spin_orbit_eV_per_atom": -0.622, "band_gap_with_spin_orbit_eV": 0.0, "states_at_fermi_level_with_spin_orbit_per_eV_per_atom": 0.6, "dimensions_of_bonding": 3, "is_polar": true, "nearest_neighbours_Å": {"Ir–Cu": 2.65, "La–Ir": 2.9}, "neighbours": {"La1": "3 Ir (1 at 2.92 and 2 at 3.05 Å), 4 Cu at 3.07 Å and 8 La (2 at 3.82, 4 at 3.92 and 2 at 4.02 Å)", "La2": "5 Ir (1 at 2.90 and 4 at 3.08 Å), 2 Cu at 3.08 Å and 8 La (4 at 3.81, 2 at 3.82 and 2 at 4.02 Å)", "La3": "7 Ir (4 at 3.01, 1 at 3.22 and 2 at 3.28 Å) and 8 La (2 at 3.67, 4 at 3.81 and 2 at 4.02 Å)", "La4": "6 Ir (4 at 2.99 and 2 at 3.15 Å), 1 Cu at 3.35 Å and 8 La (2 at 3.67, 4 at 3.92 and 2 at 4.02 Å)", "Ir1": "7 La (1 at 2.92, 4 at 2.99 and 2 at 3.28 Å) and 2 Ir at 3.01 Å", "Ir2": "7 La (1 at 2.90, 4 at 3.01 and 2 at 3.15 Å) and 2 Ir at 3.01 Å", "Ir3": "2 Cu at 2.65 Å (111° apart) and 7 La (2 at 3.05, 4 at 3.08 and 1 at 3.22 Å)", "Cu": "2 Ir at 2.65 Å (111° apart) and 7 La (4 at 3.07, 2 at 3.08 and 1 at 3.35 Å)"}, "lowest_mixture_of_other_formulas": [{"formula": "La4Ir3", "space_group": "I-43d", "share_of_atoms": 0.7, "formation_energy_eV_per_atom": -0.76, "structure_is_by_analogy": true}, {"formula": "LaCu5", "space_group": "P6/mmm", "share_of_atoms": 0.15, "formation_energy_eV_per_atom": -0.137, "structure_is_from": "the Materials Project"}, {"formula": "LaIr", "space_group": "P6_3/mmc", "share_of_atoms": 0.15, "formation_energy_eV_per_atom": -0.8, "structure_is_from": "Alexandria"}], "energy_above_that_mixture_meV_per_atom": 23}, "notes_on_the_results": {"notes": ["The relaxed crystal is itself among the listed phases, one from Alexandria.", "No lower state came from starting with parallel or opposed spins."]}, "run_times": {"relaxation_and_ground_state": ["The learned potential PET-MAD, first guess at the structure, which DFT may not use (8 atoms): 16 s on 4 vCPUs (AMD EPYC).", "Our DFT code, r²SCAN single point, 8 runs (8 atoms): from 13 s (168 k-points, light settings) to 32 s (432 k-points) on 4 vCPUs (AMD EPYC), summing to 3.1 min.", "Our DFT code, r²SCAN single point, 4 runs (16 atoms, spin-polarised, light settings): from 21 s to 30 s (both of those: 96 k-points) on 16 vCPUs (AMD EPYC), summing to 1.7 min.", "Our DFT code, r²SCAN relaxation (8 atoms, 210 k-points, 7 steps): 25 s on 16 vCPUs (AMD EPYC).", "Our DFT code, r²SCAN single point with band energies (8 atoms, 240 k-points, bands at 216 k-points): 24 s on 16 vCPUs (AMD EPYC).", "Our DFT code, r²SCAN single point with density of states (8 atoms, 147 k-points, 1,176-point k-mesh for the density of states): 16 s on 16 vCPUs (AMD EPYC).", "Our DFT code, r²SCAN+SOC single point with density of states (8 atoms, 147 k-points, 1,176-point k-mesh for the density of states): 74 s on 16 vCPUs (AMD EPYC).", "Together these used 78 vCPU-minutes."]}}